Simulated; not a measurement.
{"formula": "CaGa2Sb2", "space_group": "R-3m", "property": "Mössbauer parameters", "of": {"nucleus": "121Sb"}, "method": {"name": "r²SCAN+rVV10", "program": "dft", "known_error": "In our tests its isomer shifts missed 16 measured ones by 0.5 mm/s on average, and its quadrupole couplings missed 83 measured ones of various elements, three of them Sb's, by 10% in the median."}, "notes": ["The parameters are for atoms at rest. Velocities are for the γ ray of 37.13 keV. The coupling is eQVzz, for the ground level's tabulated quadrupole moment Q of −543 mb (Stone, IAEA, INDC(NDS)-0833, 2021).", "The isomer shift is against InSb, from the density at the nucleus by a straight line that is fitted to the measured shifts of 16 sites. In our tests that line put InSb itself at +0.47 mm/s, and not at zero. How well it ranks similar crystals hasn't been tested.", "Spin–orbit coupling is left out, which can move the gradients at and beside Sb. In our tests it moved some heavy elements' by next to nothing, and Bi's in Bi₂Se₃ by over half."], "structure": {"cell": {"a": 4.283, "c": 25.966}, "sites": [["Ca", "3a", 0, 0, 0], ["Ga", "6c", 0, 0, 0.4533], ["Sb", "6c", 0, 0, 0.2545]], "relaxed_in": "r²SCAN+rVV10", "starting_structure": "a calculated one, made by putting other elements into a structure from the Materials Project or the Crystallography Open Database and relaxing it with the learned potential PET-OMat"}, "values": {"sites": {"Sb": {"isomer_shift_mm_per_s": 1.07, "quadrupole_coupling_mm_per_s": 4.99, "Vzz_1e21_V_per_m2": -11.4, "asymmetry": 0, "Vzz_axis": "along c"}}}, "ground_state": {"method": "r²SCAN+rVV10", "program": "dft", "energy_above_hull_meV_per_atom": 14, "magnetic_order": "none"}, "notes_on_the_results": {"notes": ["By Löwdin's projections, Sb's valence shell holds 1.46 s and 3.72 p electrons, of which the p orbital along the axis of Vzz holds 1.37 electrons, and the two across it 1.18 each on average. These counts move charge from anions to cations, so they compare only between sites with like neighbours, and to about 0.03 electron. In our tests an imbalance of under 0.2 electron followed the gradient poorly. In a few test crystals an s electron was worth about −19 mm/s of shift, and a p electron +1."]}, "run_times": {"this_property": ["r²SCAN+rVV10 single point with electric field gradients (5 atoms, 3,200 k-points): 9 s on 16 vCPUs (AMD EPYC).", "r²SCAN+rVV10 single point with electric field gradients (5 atoms, 1,350 k-points): 14 s on 4 vCPUs (AMD EPYC).", "r²SCAN+rVV10 single point (5 atoms, 722 k-points): 24 s on 4 vCPUs (AMD EPYC).", "Together these used 4.9 vCPU-minutes."]}}